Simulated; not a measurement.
{"formula": "MgAu2Sn", "space_group": "Pm", "property": "optical response and colour of a metal", "method": {"name": "r²SCAN", "program": "dft", "known_error": "In our tests on 21 metals, its reflectance near 633 nm missed the measured one by 4 percentage points in the median, but by 19 to 28 in copper, TiN and AuAl₂, and in an earlier test by 38 in VN."}, "notes": ["The spectrum is that of independent particles, without local fields or spin–orbit coupling. The free electrons' damping isn't calculated, but taken as 0.1 eV. The transitions between bands are smeared by 0.1 eV, and their lifetimes, which would smooth peaks and dips, are left out.", "A reflectance is a flat surface's at normal incidence, and the colour is that of its mirror reflection in daylight. They and ε are means over polarisations. The film is free-standing and has that mean ε, and the sunlight is AM1.5G. The sphere is far smaller than the wavelength, and a value for a range is a mean over photon energy.", "r²SCAN puts the filled d bands of Au too high, so any transitions from them begin too low, in a true metal by some tenths of an eV.", "The lowest plasmon is taken as the first energy at which ε₁ rises through zero with an ε₂ under 2, or under 5 if that zero is sharp. The strongest peak of energy loss can lie far higher. Over 8 eV ε₁ often grazes zero, so the plasmon can be many eV wide, and another zero could have counted. Its energy hasn't been tested against measurement."], "structure": {"cell": {"a": 3.531, "b": 4.293, "c": 5.579, "beta": 107.29}, "sites": [["Mg", "1a", 0, 0, 0], ["Au", "1a", 0.2652, 0, 0.537], ["Au", "1b", 0.4515, 0.5, 0.8886], ["Sn", "1b", 0.7058, 0.5, 0.4005]], "relaxed_in": "r²SCAN", "starting_structure": "a calculated one from the Alexandria database"}, "values": {"unscreened_plasma_energy_of_free_electrons_eV": 6.87, "least_unscreened_plasma_energy_over_polarisations_eV": 6.44, "polarisation_of_plasmon_and_onset": "in the direction in which the crystal conducts best", "lowest_plasmon_eV": 11.19, "interband_onset_eV": null, "reflectance_percent": {"450 nm": 73, "550 nm": 75, "633 nm": 77, "650 nm": 77}, "permittivity_at_633_nm": {"ε1": -21, "ε2": 21}, "interband_ε2": {"0.5 eV": 96, "0.75 eV": 81, "1 eV": 53, "1.25 eV": 35, "1.5 eV": 26, "2 eV": 19, "3 eV": 7.6, "5 eV": 4.0}, "plasmonic_quality_−ε1/ε2_at_633_nm": 1.0, "colour_CIELAB": {"L*": 90, "a*": 0, "b*": 2, "C*": 2}, "sunlight_absorbed_by_an_opaque_piece_percent": 22, "daylight_through_a_10_nm_film_percent": 20, "width_of_hyperbolic_range_eV": 0.0, "absorption_of_a_small_sphere_in_water_um2_per_um3": {"400 to 700 nm": 13, "700 to 1350 nm": 2.5}, "mean_interband_ε2_from_800_to_2500_nm": 56}, "ground_state": {"method": "r²SCAN", "program": "dft", "energy_above_hull_meV_per_atom": 73, "magnetic_order": "none"}, "notes_on_the_results": {"notes": ["The free electrons' plasma energy is 6.87 eV (7.4 along b, 6.7 nearly perpendicular to the bc plane and 6.4 at 3° from c). The plasmon is given for light polarised in the direction in which the crystal conducts best. With the transitions between bands, the lowest plasmon lies at 11.19 eV, where that polarisation's ε₁ rises through zero and ε₂, with the free electrons' part, is 1.5.", "Up to 8 eV, the mean ε₂ of the transitions between bands has a local peak of 96 at 0.5 eV. For light polarised in the direction in which the crystal conducts best, the ε₂ of the transitions between bands is already over 1 at 0.3 eV, the lowest energy that is looked at, so no onset is given. A clear window, in which it stays under 1 just above the plasmon, is looked for only where the plasmon lies under 5 eV.", "At 633 nm, depending on the polarisation, the reflectance runs from 73 to 82%, a contrast of 10 points by the unrounded values.", "The absorption of a small sphere of it in water has no strong, clear peak between 0.5 and 5 eV, but rises to 128 μm² per μm³ by 5 eV. The sphere's plasmon needs ε₁ near −3.5 and a small ε₂.", "The remaining notes are on the crystal's structure and ground state.", "Another structure of this formula, one from Alexandria in space group Cmcm, lies 6 meV per atom below the crystal."]}, "run_times": {"this_property": ["r²SCAN single point with independent-particle optics (4 atoms, 672 k-points, 336-point k-mesh for the optics, 57 bands, k·p interpolation between the k-points): 80 s on 4 vCPUs (Intel Xeon)."]}}